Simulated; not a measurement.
{"formula": "Cu5MnF12", "space_group": "C2/m", "property": "Bader charges", "method": {"name": "r²SCAN+U (U = 3 eV on Cu and 1.7 eV on Mn), with Bader's analysis of the density", "program": "our DFT code", "known_error": "In our tests on over 100 crystals, our DFT code's and VASP's mean charges of an element differed by 0.01 e in the median, and by about 0.3 e at most, in perchlorates, where our DFT code's match a calculation with all the electrons."}, "notes": ["A Bader charge is not an oxidation state: in a salt it's usually smaller, and in an alloy it also counts how the atoms share the space.", "Our own script averages the atoms' charges, and gives any maximum of the density on a bond between two like atoms of a non-metal or metalloid to those atoms.", "The remaining notes are on the crystal's structure and ground state.", "In our tests on five chlorides and bromides, the gap in r²SCAN with a U was up to 1.5 eV too narrow. We have tested no fluoride, whose gap may be several eV too narrow.", "r²SCAN+U can choose the wrong magnetic order, or give one to a crystal that really has none.", "Where Cu is beyond divalent, the gap and the moments can be false: r²SCAN with a U gave both to LaCuO₃, whose films are paramagnetic metals (Wang et al., arXiv:2504.07369, 2025)."], "values": {"mean_charges_e": {"Cu": 1.46, "Mn": 1.69, "F": -0.75}, "mean_basin_volumes_Å3": {"Cu": 9.1, "Mn": 9.7, "F": 12.8}}, "structure": {"cell": {"a": 6.553, "b": 6.46, "c": 9.896, "beta": 94.59}, "sites": [["Cu", "2a", 0, 0, 0], ["Cu", "4i", 0.0091, 0, 0.6698], ["Cu", "4i", 0.4972, 0, 0.1637], ["Mn", "2d", 0, 0.5, 0.5], ["F", "4g", 0, 0.2943, 0], ["F", "4i", 0.1911, 0, 0.4832], ["F", "4i", 0.2074, 0, 0.1522], ["F", "4i", 0.212, 0, 0.8241], ["F", "8j", 0.0028, 0.2958, 0.6702]], "relaxed_in": "r²SCAN+U (U = 3 eV on Cu and 1.7 eV on Mn)", "starting_structure": "a guess, made by putting other elements into another crystal's structure, and relaxing or resizing it with learned potentials"}, "ground_state": {"method": "r²SCAN+U", "program": "our DFT code", "energy_above_hull_meV_per_atom": 9, "magnetic_order": "antiferromagnetic"}, "run_times": {"this_property": ["Our DFT code, r²SCAN+U single point with Bader charges (36 atoms, 100 k-points, spin-polarised): 3.9 min on 16 vCPUs (AMD EPYC)."]}}